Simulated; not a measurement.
{"material": "MoN on InP(110)", "family": "semiconductors under one contact", "design": {"semiconductor": "InP", "face": "(110)", "contact": "MoN"}, "name": "MoN on InP(110)", "semiconductor": "InP", "semiconductor_face": "(110)", "contact": "MoN", "contact_structure": "rock salt", "contact_space_group": "Fm-3m", "spin": "none, so any magnetic order is left out", "terminating_element": null, "segregated_element": null, "method": "Periodic cells of alternating semiconductor and contact, each with two interfaces and its own orientation of the contact, which takes the strain. The learned potential PET-MAD chose each cell's endings and arrangement. Our DFT code then relaxed all but the semiconductor's middle in r²SCAN (PAW, 480 eV). That build's own runs of the bulk crystals set its energies and levels against tables of the crystals' lattices, energies of formation and HSE06 band edges. Those tables and the comparison with measurements were made beforehand, with older builds of our DFT code. A barrier joins r²SCAN's Fermi level to the bulk's HSE06 band edges through the electrostatic potential in that middle, with spin–orbit coupling in the valence edge. It and the interface energy are means of the cell's two interfaces. The interface energy is against the bulk semiconductor and a bulk supercell of the strained contact that is free to distort, at the chemical potentials given, which are in the middle of any range that is left free, and against the pure element for any added atoms. That supercell has the area in which the cell was searched, and is at least 8 Å thick. The interface energy with no reservoir has each cell at the potentials that favour it least, of those that the two crystals allow. A relaxation has settled once its forces are under 0.12 eV/Å and the next step promises under 0.03 eV, or once they are under 0.35 eV/Å and two steps have gained under 0.03 eV.", "check_against_measurements": {"summary": "The calculated electron barriers were compared with 84 published values, for cleanly laid metals and a few silicides on 16 semiconductors, and their difference between two semiconductors under one contact was 0.42 eV off (root mean square), or 0.38 eV without two partly finished cases. Diamond, SiC, GaN and ZnO were then set aside, as their barriers had been 0.6 to 1.2 eV off in separate checks of changing the contact, and on the other eleven it was 0.30 eV off, against 0.58 eV for predicting none, with barriers that were 0.16 eV too low on average, and nearly 0.4 eV on ZnS, ZnTe and CdTe. The difference between two contacts on one III–V crystal was worse than predicting none, and so was that between two nitrides or other such compounds on Si or Ge. On Ge, counting a later comparison, six of the seven contacts that were calculated under 0.35 eV measure 0.49 to 0.60. The ordered alloys, InAs, GaSb, AlSb, AlP, BP, BAs, BeTe, CdSe, the polar faces of CdS, compound contacts on any of these but Si and Ge, hole barriers, interface energies and the effect of changing the face are unchecked.", "properties": {"electron barrier": {"bar": "missed, with an error in a change of 0.42 eV, against a bar of 0.40 and 1.50 for predicting no change, once two partly finished cases are counted", "least_change_taken_as_resolved": "0.45 eV"}}, "failed": {"a barrier's change between two contacts on one III–V crystal": "an error in a change of 0.22 eV, against a bar of 0.40 and 0.17 for predicting no change", "a barrier's change between two nitrides or other such compounds on Si or Ge": "an error in a change of 0.36 eV, against a bar of 0.40 and 0.26 for predicting no change"}}, "notes": ["every interface is clean and at 0 K; the search lets the outer 3 to 4 Å of each crystal mix, which for a reactive metal can take up most or all of the contact, as that may be only 11 Å thick", "the search is short and can miss the lowest arrangement, and the barriers have no image lowering or band bending", "the k-mesh is shifted to leave out the zone's centre, so states at a band's very edge aren't sampled; a negative barrier means that the Fermi level lies in the band, and its size is rough", "VASP supplied the band edges' small steps from the k-mesh to the true extrema, and the spin–orbit shift"], "caution": "Some of these results are doubtful; see the notes after them.", "electron_barrier_eV": 0.34, "hole_barrier_eV": 1.0, "hse06_band_gap_eV": 1.34, "interface_energy_J_per_m2": -0.01, "interface_energy_with_no_reservoir_J_per_m2": 0.01, "values_are": "means over the cells", "cells_without_a_result": 0, "barrier_standard_error_eV": 0.23, "barrier_standard_error_is": "from the difference between a cell's two interfaces", "chemical_potentials_against_the_elements_eV": {"In": -0.38, "P": -0.38, "Mo": -0.08, "N": -0.08}, "cells": [{"contact_face": "(110)", "contact_strains_percent": [-3.5, -3.5], "area_angstrom2": 49.3, "formula": "In24Mo32N32P24", "electron_barrier_eV": 0.17, "hole_barrier_eV": 1.17, "interface_energy_J_per_m2": 0.15, "rough_electron_barriers_at_the_semiconductors_upper_and_lower_faces_from_the_field_in_its_middle_eV": [0.63, -0.29], "k_mesh": [4, 4, 1], "largest_force_eV_per_angstrom": 0.058, "relaxation_settled": true, "thickest_mixed_layer_angstrom": 0.0, "contact_atoms": 64, "contact_atoms_over_3.6_angstrom_from_the_semiconductors": 48, "structure_from_the_learned_potential": {"lattice_angstrom": [[4.174, 5.904, 0.0], [-4.174, 5.904, 0.0], [1.002, -0.739, 38.716]], "species": ["Mo", "Mo", "Mo", "Mo", "N", "N", "N", "N", "N", "N", "N", "N", "Mo", "Mo", "Mo", "Mo", "Mo", "Mo", "Mo", "Mo", "N", "N", "N", "N", "P", "P", "In", "In", "P", "P", "In", "In", "P", "P", "In", "In", "In", "In", "P", "P", "In", "In", "P", "P", "In", "In", "P", "P", "In", "In", "P", "P", "In", "In", "P", "P", "In", "In", "P", "P", "In", "In", "P", "P", "P", "P", "In", "In", "In", "In", "P", "P", "N", "N", "N", "N", "Mo", "Mo", "Mo", "Mo", "Mo", "Mo", "Mo", "Mo", "N", "N", "N", "N", "N", "N", "N", "N", "Mo", "Mo", "Mo", "Mo", "Mo", "Mo", "Mo", "Mo", "N", "N", "N", "N", "Mo", "Mo", "Mo", "Mo", "N", "N", "N", "N"], "cartesian_positions_angstrom": [[2.749, 7.222, -17.414], [-1.425, 7.222, -17.414], [2.747, 4.274, -17.41], [-1.428, 4.274, -17.41], [4.047, 5.751, -16.645], [-0.128, 5.751, -16.645], [-0.16, 2.788, -16.61], [-0.16, 8.691, -16.61], [2.024, 7.216, -15.335], [-2.151, 7.216, -15.335], [2.019, 4.306, -15.35], [-2.155, 4.306, -15.35], [-0.072, 4.322, -15.011], [-0.072, 10.226, -15.011], [-0.065, 1.242, -15.008], [-0.065, 7.145, -15.007], [2.089, 8.656, -13.821], [-2.086, 8.656, -13.821], [2.098, 5.756, -13.823], [-2.077, 5.756, -13.823], [-0.008, 2.799, -13.609], [-0.008, 8.702, -13.609], [-0.002, 11.592, -13.443], [-0.002, 5.688, -13.443], [2.099, 7.503, -11.568], [-2.076, 7.503, -11.568], [0.014, 0.199, -11.244], [0.014, 6.103, -11.244], [0.009, 10.33, -9.381], [0.009, 4.426, -9.381], [2.095, 8.878, -9.393], [2.095, 2.974, -9.393], [-2.081, 7.384, -7.328], [2.094, 7.384, -7.328], [0.005, 11.814, -7.276], [0.005, 5.91, -7.276], [-2.087, 8.855, -5.218], [-2.087, 2.952, -5.218], [0.0, 10.331, -5.218], [0.0, 4.428, -5.218], [-4.174, 5.904, -3.131], [0.0, 5.904, -3.131], [-2.087, 7.38, -3.131], [2.087, 7.38, -3.131], [-2.087, 8.855, -1.044], [-2.087, 2.952, -1.044], [0.0, 10.331, -1.044], [0.0, 4.428, -1.044], [-4.174, 5.904, 1.044], [0.0, 5.904, 1.044], [-2.087, 7.38, 1.044], [2.087, 7.38, 1.044], [-2.087, 8.855, 3.131], [-2.087, 2.952, 3.131], [0.0, 10.331, 3.131], [0.0, 4.428, 3.131], [-4.174, 5.904, 5.218], [0.0, 5.904, 5.218], [-2.087, 7.38, 5.218], [2.087, 7.38, 5.218], [-2.006, 8.89, 7.236], [-2.006, 2.986, 7.236], [0.048, 10.389, 7.346], [0.047, 4.486, 7.346], [-1.337, 7.783, 9.45], [-1.338, 1.879, 9.45], [3.293, 5.267, 9.7], [-0.881, 5.267, 9.701], [0.796, 2.148, 10.912], [0.796, 8.052, 10.912], [-3.015, 4.972, 11.24], [1.162, 4.972, 11.24], [-1.029, 6.486, 13.126], [3.146, 6.486, 13.126], [-1.041, 3.524, 13.189], [-1.041, 9.428, 13.188], [1.071, 6.44, 13.315], [-3.104, 6.44, 13.315], [1.062, 3.564, 13.353], [1.062, 9.468, 13.353], [-1.153, 7.926, 14.601], [-1.153, 2.023, 14.601], [3.046, 5.032, 14.595], [-1.129, 5.032, 14.595], [0.952, 7.944, 14.9], [0.952, 2.041, 14.899], [-3.207, 5.012, 14.906], [0.968, 5.012, 14.906], [-1.222, 3.533, 16.203], [-1.222, 9.436, 16.203], [-1.206, 6.477, 16.217], [2.969, 6.477, 16.217], [1.663, 7.955, 16.982], [1.663, 2.052, 16.982], [-2.505, 5.006, 16.988], [1.669, 5.005, 16.988], [-0.498, 9.433, 18.105], [3.679, 6.483, 18.115], [-0.498, 3.529, 18.105], [-0.496, 6.483, 18.115], [-2.62, 6.484, 18.517], [1.555, 3.523, 18.513], [1.555, 6.484, 18.517], [1.555, 9.427, 18.513], [1.591, 5.01, 20.175], [1.588, 7.961, 20.195], [-2.584, 5.01, 20.175], [1.588, 2.057, 20.195], [-0.535, 2.055, 19.776], [-0.536, 5.002, 19.768], [-0.535, 7.958, 19.776], [3.638, 5.002, 19.768]]}, "structure_relaxed_in_r2scan": {"lattice_angstrom": [[4.174, 5.904, 0.0], [-4.174, 5.904, 0.0], [0.909, -0.819, 38.59]], "species": ["Mo", "Mo", "Mo", "Mo", "N", "N", "N", "N", "N", "N", "N", "N", "Mo", "Mo", "Mo", "Mo", "Mo", "Mo", "Mo", "Mo", "N", "N", "N", "N", "P", "P", "In", "In", "P", "P", "In", "In", "P", "P", "In", "In", "In", "In", "P", "P", "In", "In", "P", "P", "In", "In", "P", "P", "In", "In", "P", "P", "In", "In", "P", "P", "In", "In", "P", "P", "In", "In", "P", "P", "P", "P", "In", "In", "In", "In", "P", "P", "N", "N", "N", "N", "Mo", "Mo", "Mo", "Mo", "Mo", "Mo", "Mo", "Mo", "N", "N", "N", "N", "N", "N", "N", "N", "Mo", "Mo", "Mo", "Mo", "Mo", "Mo", "Mo", "Mo", "N", "N", "N", "N", "Mo", "Mo", "Mo", "Mo", "N", "N", "N", "N"], "cartesian_positions_angstrom": [[2.973, 7.29, -17.33], [-1.201, 7.29, -17.33], [2.977, 4.336, -17.322], [-1.198, 4.336, -17.322], [4.232, 5.814, -16.583], [0.058, 5.814, -16.583], [0.062, 2.854, -16.562], [0.062, 8.757, -16.562], [2.283, 7.279, -15.28], [-1.892, 7.279, -15.28], [2.312, 4.354, -15.304], [-1.862, 4.354, -15.304], [0.284, 4.319, -14.911], [0.284, 10.222, -14.911], [0.225, 1.342, -14.922], [0.225, 7.245, -14.922], [2.062, 8.715, -13.788], [-2.112, 8.715, -13.788], [1.993, 5.805, -13.817], [-2.181, 5.805, -13.817], [-0.028, 2.87, -13.539], [-0.028, 8.773, -13.539], [-0.052, 11.658, -13.477], [-0.052, 5.754, -13.477], [2.013, 7.503, -11.574], [-2.161, 7.503, -11.574], [-0.082, 0.177, -11.279], [-0.082, 6.081, -11.279], [-0.047, 10.328, -9.381], [-0.047, 4.424, -9.381], [2.039, 8.87, -9.403], [2.039, 2.967, -9.403], [-2.115, 7.386, -7.326], [2.059, 7.386, -7.326], [-0.028, 11.806, -7.287], [-0.028, 5.903, -7.287], [-2.087, 8.855, -5.218], [-2.087, 2.952, -5.218], [0.0, 10.331, -5.218], [0.0, 4.428, -5.218], [-4.174, 5.904, -3.131], [0.0, 5.904, -3.131], [-2.087, 7.38, -3.131], [2.087, 7.38, -3.131], [-2.087, 8.855, -1.044], [-2.087, 2.952, -1.044], [0.0, 10.331, -1.044], [0.0, 4.428, -1.044], [-4.174, 5.904, 1.044], [0.0, 5.904, 1.044], [-2.087, 7.38, 1.044], [2.087, 7.38, 1.044], [-2.087, 8.855, 3.131], [-2.087, 2.952, 3.131], [0.0, 10.331, 3.131], [0.0, 4.428, 3.131], [-4.174, 5.904, 5.218], [0.0, 5.904, 5.218], [-2.087, 7.38, 5.218], [2.087, 7.38, 5.218], [-2.027, 8.893, 7.236], [-2.027, 2.989, 7.236], [0.022, 10.406, 7.353], [0.022, 4.502, 7.353], [-1.359, 7.765, 9.426], [-1.359, 1.861, 9.426], [3.175, 5.237, 9.714], [-0.999, 5.237, 9.714], [0.783, 2.12, 10.896], [0.783, 8.023, 10.896], [-3.137, 4.956, 11.238], [1.037, 4.956, 11.238], [-1.148, 6.468, 13.122], [3.026, 6.468, 13.122], [-1.149, 3.508, 13.178], [-1.149, 9.412, 13.177], [0.946, 6.422, 13.34], [-3.229, 6.422, 13.34], [0.935, 3.548, 13.376], [0.935, 9.452, 13.376], [-0.925, 7.91, 14.553], [-0.925, 2.006, 14.553], [3.24, 5.014, 14.544], [-0.935, 5.014, 14.544], [1.112, 7.927, 14.909], [1.112, 2.024, 14.909], [-3.06, 4.997, 14.934], [1.114, 4.997, 14.934], [-1.118, 3.522, 16.191], [-1.118, 9.425, 16.191], [-1.095, 6.454, 16.184], [3.08, 6.454, 16.185], [1.814, 7.931, 16.924], [1.814, 2.027, 16.924], [-2.364, 4.998, 16.938], [1.81, 4.998, 16.938], [-0.33, 9.413, 18.068], [3.845, 6.469, 18.078], [-0.33, 3.509, 18.068], [-0.33, 6.469, 18.078], [-2.461, 6.471, 18.503], [1.711, 3.509, 18.501], [1.713, 6.471, 18.503], [1.711, 9.413, 18.501], [1.754, 4.994, 20.129], [1.751, 7.943, 20.137], [-2.421, 4.994, 20.129], [1.751, 2.039, 20.137], [-0.378, 2.041, 19.708], [-0.376, 4.988, 19.701], [-0.378, 7.945, 19.708], [3.799, 4.989, 19.701]]}}, {"contact_face": "(110)", "contact_strains_percent": [-3.5, -3.5], "area_angstrom2": 73.9, "formula": "In40Mo48N48P39", "electron_barrier_eV": 0.5, "hole_barrier_eV": 0.83, "interface_energy_J_per_m2": -0.17, "k_mesh": [4, 4, 1], "largest_force_eV_per_angstrom": 0.101, "relaxation_settled": true, "thickest_mixed_layer_angstrom": 0.0, "contact_atoms": 96, "contact_atoms_over_3.6_angstrom_from_the_semiconductors": 70, "structure_from_the_learned_potential": {"lattice_angstrom": [[4.174, 5.904, 0.0], [-8.349, 5.904, 0.0], [-3.33, -1.933, 41.463]], "species": ["Mo", "Mo", "Mo", "Mo", "Mo", "Mo", "N", "N", "N", "N", "N", "N", "N", "N", "N", "N", "N", "N", "Mo", "Mo", "Mo", "Mo", "Mo", "Mo", "Mo", "N", "Mo", "Mo", "Mo", "Mo", "N", "N", "N", "Mo", "N", "N", "P", "P", "P", "In", "In", "In", "In", "In", "P", "In", "P", "P", "In", "P", "P", "In", "In", "In", "P", "In", "P", "P", "In", "In", "P", "In", "In", "In", "P", "P", "P", "In", "In", "In", "P", "P", "P", "In", "In", "In", "P", "P", "P", "In", "In", "In", "P", "P", "P", "In", "In", "In", "P", "P", "P", "In", "In", "In", "P", "P", "P", "In", "In", "P", "In", "P", "P", "P", "P", "In", "P", "In", "In", "In", "P", "In", "In", "P", "P", "N", "N", "N", "N", "N", "Mo", "Mo", "Mo", "Mo", "Mo", "N", "Mo", "Mo", "Mo", "Mo", "Mo", "Mo", "Mo", "N", "N", "N", "N", "N", "N", "N", "N", "N", "N", "N", "N", "Mo", "Mo", "Mo", "Mo", "Mo", "Mo", "Mo", "Mo", "Mo", "Mo", "Mo", "Mo", "N", "N", "N", "N", "N", "N", "Mo", "Mo", "Mo", "Mo", "Mo", "Mo", "N", "N", "N", "N", "N", "N"], "cartesian_positions_angstrom": [[-0.427, 2.884, -19.658], [0.944, 7.795, -19.634], [2.367, 3.869, -19.632], [-1.825, 6.81, -19.62], [-3.206, 10.763, -19.6], [-4.6, 5.839, -19.596], [0.531, 4.614, -18.901], [-0.883, 8.545, -18.861], [-2.254, 3.588, -18.857], [-3.638, 7.547, -18.831], [-6.42, 6.574, -18.83], [3.321, 5.574, -18.832], [-0.188, 2.212, -17.606], [1.132, 7.114, -17.582], [-5.764, 9.123, -17.579], [-1.588, 6.159, -17.527], [-4.359, 5.206, -17.464], [-2.968, 10.139, -17.458], [-0.825, 4.196, -17.304], [1.822, 5.142, -17.26], [-3.713, 3.174, -17.249], [-2.259, 8.124, -17.237], [-7.798, 6.188, -17.214], [-5.074, 7.154, -17.207], [-1.592, 1.825, -16.067], [-2.284, 3.812, -15.94], [1.114, 2.809, -16.013], [-4.414, 9.771, -15.991], [-0.266, 6.833, -15.986], [-3.025, 5.818, -15.952], [3.212, 5.769, -15.84], [-0.974, 8.779, -15.772], [-3.717, 7.782, -15.758], [-5.799, 4.864, -15.832], [0.438, 4.804, -15.756], [-6.479, 6.799, -15.711], [-0.31, 2.305, -13.988], [-4.036, 4.893, -13.81], [-3.232, 10.171, -13.812], [-0.782, 4.871, -13.734], [-2.125, 7.799, -13.715], [-3.122, 2.364, -13.656], [-5.779, 8.777, -13.638], [0.106, 0.262, -12.032], [-6.101, 7.519, -11.478], [-4.156, 5.896, -11.449], [1.959, 7.261, -11.441], [-2.032, 7.293, -11.228], [-0.031, 5.733, -11.183], [-4.158, 10.548, -9.612], [-4.167, 4.4, -9.392], [-2.137, 2.84, -9.373], [-2.175, 8.992, -9.362], [-6.121, 8.938, -9.348], [-0.009, 4.241, -9.204], [-4.149, 11.798, -7.36], [-2.1, 7.419, -7.323], [-6.223, 7.383, -7.314], [-4.152, 5.903, -7.304], [-0.036, 5.915, -7.27], [2.078, 7.328, -7.267], [-2.087, 8.855, -5.218], [-6.262, 8.855, -5.218], [-2.087, 2.952, -5.218], [-4.174, 4.428, -5.218], [-4.174, 10.331, -5.218], [-0.0, 4.428, -5.218], [-4.174, 5.904, -3.131], [-4.174, 11.807, -3.131], [-0.0, 5.904, -3.131], [-2.087, 7.38, -3.131], [-6.262, 7.38, -3.131], [2.087, 7.38, -3.131], [-2.087, 8.855, -1.044], [-6.262, 8.855, -1.044], [-2.087, 2.952, -1.044], [-4.174, 4.428, -1.044], [-4.174, 10.331, -1.044], [-0.0, 4.428, -1.044], [-4.174, 5.904, 1.044], [-8.349, 5.904, 1.044], [0.0, 5.904, 1.044], [-2.087, 7.38, 1.044], [-6.262, 7.38, 1.044], [2.087, 7.38, 1.044], [-2.087, 8.855, 3.131], [-6.262, 8.855, 3.131], [-2.087, 2.952, 3.131], [-4.174, 4.428, 3.131], [-4.174, 10.331, 3.131], [0.0, 4.428, 3.131], [-4.174, 5.904, 5.218], [-8.349, 5.904, 5.218], [0.0, 5.904, 5.218], [-2.087, 7.38, 5.218], [-6.262, 7.38, 5.218], [2.087, 7.38, 5.218], [2.063, 3.061, 7.188], [-2.043, 8.886, 7.278], [-4.152, 10.352, 7.307], [-2.13, 2.908, 7.331], [-0.068, 4.417, 7.34], [-4.146, 4.466, 7.381], [-6.284, 7.457, 9.172], [-1.924, 7.384, 9.327], [-4.132, 6.127, 9.358], [1.973, 7.201, 9.362], [-8.314, 5.965, 9.394], [-0.074, 5.617, 9.632], [-5.876, 8.754, 11.342], [-3.909, 10.492, 11.473], [-2.614, 2.487, 11.507], [-2.04, 8.614, 11.576], [0.051, 3.922, 11.671], [-4.291, 6.691, 11.911], [0.62, 6.34, 13.606], [-4.984, 4.282, 13.644], [-0.742, 1.344, 13.641], [-6.319, 8.253, 13.643], [-2.154, 5.262, 13.699], [-0.089, 8.266, 13.843], [1.23, 4.42, 13.854], [-1.411, 3.348, 13.846], [-4.261, 11.219, 13.905], [-5.59, 6.228, 13.913], [-3.577, 9.178, 13.838], [-2.887, 7.182, 13.916], [0.712, 1.728, 15.091], [2.045, 6.671, 15.11], [-3.552, 4.682, 15.127], [-0.71, 5.736, 15.122], [-4.981, 8.599, 15.156], [-2.105, 9.633, 15.162], [0.001, 3.755, 15.379], [2.743, 4.717, 15.409], [-2.811, 2.754, 15.395], [-7.065, 5.66, 15.46], [-1.396, 7.682, 15.446], [-4.259, 6.641, 15.462], [-2.088, 5.11, 16.708], [-0.71, 1.184, 16.72], [0.69, 6.117, 16.73], [-6.303, 8.068, 16.76], [-3.496, 9.028, 16.754], [-4.878, 4.15, 16.756], [2.509, 5.376, 17.507], [-0.265, 4.399, 17.5], [-3.051, 3.407, 17.506], [-7.258, 6.349, 17.524], [-1.663, 8.329, 17.526], [-4.473, 7.34, 17.537], [-3.737, 9.729, 18.645], [0.446, 6.781, 18.634], [-6.527, 8.749, 18.65], [-5.123, 4.814, 18.649], [-2.337, 5.797, 18.623], [-0.949, 1.862, 18.626], [1.15, 4.783, 19.042], [-3.027, 7.729, 19.055], [-1.623, 3.801, 19.031], [-4.427, 11.667, 19.051], [-5.827, 6.743, 19.063], [-0.238, 8.714, 19.046], [-4.439, 7.275, 20.713], [-0.246, 4.322, 20.717], [-7.213, 6.287, 20.728], [-1.654, 8.253, 20.714], [-3.031, 3.341, 20.683], [2.534, 5.303, 20.719], [0.464, 2.321, 20.314], [-3.729, 5.269, 20.295], [1.86, 7.235, 20.284], [-5.109, 9.207, 20.323], [-2.338, 10.185, 20.316], [-0.947, 6.248, 20.292]]}, "structure_relaxed_in_r2scan": {"lattice_angstrom": [[4.174, 5.904, 0.0], [-8.349, 5.904, 0.0], [-3.303, -2.022, 41.48]], "species": ["Mo", "Mo", "Mo", "Mo", "Mo", "Mo", "N", "N", "N", "N", "N", "N", "N", "N", "N", "N", "N", "N", "Mo", "Mo", "Mo", "Mo", "Mo", "Mo", "Mo", "N", "Mo", "Mo", "Mo", "Mo", "N", "N", "N", "Mo", "N", "N", "P", "P", "P", "In", "In", "In", "In", "In", "P", "In", "P", "P", "In", "P", "P", "In", "In", "In", "P", "In", "P", "P", "In", "In", "P", "In", "In", "In", "P", "P", "P", "In", "In", "In", "P", "P", "P", "In", "In", "In", "P", "P", "P", "In", "In", "In", "P", "P", "P", "In", "In", "In", "P", "P", "P", "In", "In", "In", "P", "P", "P", "In", "In", "P", "In", "P", "P", "P", "P", "In", "P", "In", "In", "In", "P", "In", "In", "P", "P", "N", "N", "N", "N", "N", "Mo", "Mo", "Mo", "Mo", "Mo", "N", "Mo", "Mo", "Mo", "Mo", "Mo", "Mo", "Mo", "N", "N", "N", "N", "N", "N", "N", "N", "N", "N", "N", "N", "Mo", "Mo", "Mo", "Mo", "Mo", "Mo", "Mo", "Mo", "Mo", "Mo", "Mo", "Mo", "N", "N", "N", "N", "N", "N", "Mo", "Mo", "Mo", "Mo", "Mo", "Mo", "N", "N", "N", "N", "N", "N"], "cartesian_positions_angstrom": [[-0.534, 3.15, -19.651], [0.841, 8.073, -19.65], [2.231, 4.13, -19.641], [-1.935, 7.096, -19.668], [-3.325, 11.008, -19.648], [-4.733, 6.1, -19.639], [0.427, 4.855, -18.908], [-0.967, 8.786, -18.915], [-2.357, 3.839, -18.901], [-3.746, 7.747, -18.893], [-6.55, 6.802, -18.905], [3.22, 5.788, -18.882], [-0.3, 2.498, -17.625], [1.042, 7.404, -17.641], [-5.902, 9.353, -17.63], [-1.688, 6.43, -17.663], [-4.505, 5.447, -17.592], [-3.08, 10.331, -17.596], [-0.961, 4.592, -17.304], [1.652, 5.456, -17.259], [-3.91, 3.498, -17.263], [-2.325, 8.384, -17.302], [-7.861, 6.463, -17.272], [-5.276, 7.414, -17.265], [-1.574, 1.771, -16.142], [-2.339, 3.829, -16.027], [1.107, 2.748, -16.048], [-4.419, 9.804, -16.087], [-0.278, 6.811, -16.035], [-3.095, 5.819, -16.06], [3.209, 5.765, -15.889], [-0.997, 8.748, -15.775], [-3.785, 7.828, -15.879], [-5.84, 4.794, -15.918], [0.402, 4.789, -15.765], [-6.474, 6.752, -15.728], [-0.325, 2.172, -14.045], [-4.04, 4.957, -13.891], [-3.273, 10.068, -13.847], [-0.334, 4.723, -13.657], [-2.082, 7.643, -13.785], [-3.073, 2.401, -13.71], [-5.713, 8.666, -13.656], [0.094, 0.233, -12.102], [-6.125, 7.469, -11.474], [-4.154, 5.867, -11.446], [1.991, 7.317, -11.445], [-2.042, 7.264, -11.262], [0.011, 5.804, -11.119], [-4.159, 10.535, -9.632], [-4.179, 4.376, -9.392], [-2.119, 2.861, -9.361], [-2.187, 8.962, -9.376], [-6.115, 8.928, -9.344], [0.009, 4.255, -9.189], [-4.151, 11.783, -7.378], [-2.1, 7.412, -7.324], [-6.226, 7.377, -7.313], [-4.154, 5.895, -7.314], [-0.023, 5.921, -7.265], [2.088, 7.335, -7.265], [-2.087, 8.855, -5.218], [-6.262, 8.855, -5.218], [-2.087, 2.952, -5.218], [-4.174, 4.428, -5.218], [-4.174, 10.331, -5.218], [0.0, 4.428, -5.218], [-4.174, 5.904, -3.131], [-4.174, 11.807, -3.131], [0.0, 5.904, -3.131], [-2.087, 7.38, -3.131], [-6.262, 7.38, -3.131], [2.087, 7.38, -3.131], [-2.087, 8.855, -1.044], [-6.262, 8.855, -1.044], [-2.087, 2.952, -1.044], [-4.174, 4.428, -1.044], [-4.174, 10.331, -1.044], [0.0, 4.428, -1.044], [-4.174, 5.904, 1.044], [-8.349, 5.904, 1.044], [0.0, 5.904, 1.044], [-2.087, 7.38, 1.044], [-6.262, 7.38, 1.044], [2.087, 7.38, 1.044], [-2.087, 8.855, 3.131], [-6.262, 8.855, 3.131], [-2.087, 2.952, 3.131], [-4.174, 4.428, 3.131], [-4.174, 10.331, 3.131], [0.0, 4.428, 3.131], [-4.174, 5.904, 5.218], [-8.349, 5.904, 5.218], [0.0, 5.904, 5.218], [-2.087, 7.38, 5.218], [-6.262, 7.38, 5.218], [2.087, 7.38, 5.218], [2.08, 3.063, 7.194], [-2.047, 8.894, 7.267], [-4.141, 10.373, 7.329], [-2.115, 2.896, 7.328], [-0.058, 4.414, 7.339], [-4.139, 4.452, 7.363], [-6.242, 7.477, 9.195], [-1.92, 7.379, 9.298], [-4.113, 6.1, 9.345], [1.986, 7.18, 9.352], [-8.274, 5.978, 9.431], [-0.07, 5.601, 9.641], [-5.808, 8.73, 11.393], [-3.799, 10.553, 11.568], [-2.559, 2.512, 11.484], [-2.029, 8.493, 11.598], [0.029, 3.863, 11.648], [-4.223, 6.61, 11.92], [0.623, 6.289, 13.569], [-4.944, 4.233, 13.693], [-0.797, 1.362, 13.624], [-6.353, 8.232, 13.591], [-2.144, 5.185, 13.742], [-0.066, 8.188, 13.86], [1.195, 4.361, 13.859], [-1.412, 3.266, 13.911], [-4.333, 11.289, 13.909], [-5.575, 6.198, 13.903], [-3.623, 9.244, 13.962], [-2.878, 7.09, 13.979], [0.648, 1.963, 15.102], [1.903, 6.833, 15.133], [-3.638, 4.929, 15.135], [-0.792, 5.957, 15.1], [-5.19, 8.875, 15.144], [-2.2, 9.921, 15.099], [-0.08, 3.925, 15.442], [2.644, 4.892, 15.504], [-2.867, 2.912, 15.447], [-7.143, 5.87, 15.475], [-1.512, 7.885, 15.439], [-4.36, 6.888, 15.449], [-2.166, 5.266, 16.734], [-0.782, 1.306, 16.746], [0.59, 6.264, 16.751], [-6.389, 8.222, 16.766], [-3.573, 9.186, 16.759], [-4.964, 4.293, 16.738], [2.402, 5.555, 17.51], [-0.36, 4.57, 17.488], [-3.141, 3.568, 17.49], [-7.343, 6.538, 17.51], [-1.739, 8.508, 17.483], [-4.551, 7.52, 17.496], [-3.829, 9.928, 18.632], [0.334, 6.98, 18.64], [-6.619, 8.949, 18.65], [-5.225, 5.012, 18.631], [-2.443, 5.997, 18.62], [-1.049, 2.059, 18.626], [1.036, 4.961, 19.061], [-3.112, 7.916, 19.04], [-1.73, 3.984, 19.043], [-4.517, 11.845, 19.062], [-5.904, 6.93, 19.057], [-0.337, 8.908, 19.044], [-4.527, 7.479, 20.682], [-0.353, 4.52, 20.713], [-7.313, 6.486, 20.708], [-1.741, 8.457, 20.698], [-3.134, 3.54, 20.679], [2.423, 5.504, 20.69], [0.355, 2.503, 20.286], [-3.814, 5.461, 20.26], [1.746, 7.43, 20.275], [-5.212, 9.392, 20.272], [-2.431, 10.368, 20.272], [-1.038, 6.439, 20.278]]}}], "notes_on_the_results": {"notes": ["at this strain the contact's ideal crystal is unstable, and distorts in the cell as it does in the bulk; the interface energy is rough, since a thin film needn't distort just as that bulk does, and each 0.03 eV an atom between them is worth about 0.3 J/m², or 31% of a typical 1 J/m²", "at electron barriers under 0.09 eV the Fermi level is inside r²SCAN's own conduction band, whose electrons may hold the barrier up", "a negative interface energy may mean that the two crystals gain by reacting, or may come from where a free chemical potential was put in its range. The barrier is that of the arrangements found, and another search could give a different one", "the learned potential has this contact's own cell up to 44% from r²SCAN's, so its choice of cells is less sure"]}, "run_times": ["structure search with the learned potential PET-MAD, 4 runs (112 to 244 atoms): 872 to 1,351 s each on 16 vCPUs (AMD EPYC).", "r²SCAN relaxation in our DFT code, 2 runs (112 to 175 atoms): 246 to 1,050 s each on 16 vCPUs (AMD EPYC).", "r²SCAN single point in our DFT code (112 atoms): 377 s on 16 vCPUs (Intel Xeon).", "r²SCAN relaxation of a contact's cell in our DFT code (175 atoms): 425 s on 16 vCPUs (AMD EPYC).", "r²SCAN single point of a contact's cell in our DFT code (175 atoms): 119 s on 32 vCPUs (AMD EPYC).", "r²SCAN single point of the bulk semiconductor in our DFT code (2 atoms): 5 s on 16 vCPUs (AMD EPYC).", "r²SCAN single points of the bulk references in our DFT code, 6 runs (1 to 4 atoms): 3 to 7 s each on 16 vCPUs (AMD EPYC).", "relaxation of the strained bulk contact with the learned potential PET-MAD, 2 runs (2 atoms): 11 to 12 s each on 4 vCPUs (AMD EPYC).", "relaxations of a shaken bulk supercell with the learned potential PET-MAD, 2 runs (48 to 72 atoms): 48 to 71 s each on 16 vCPUs (AMD EPYC).", "r²SCAN relaxation of a bulk supercell of the contact in our DFT code, 2 runs (48 to 72 atoms): 109 to 130 s each on 16 vCPUs (AMD EPYC).", "r²SCAN single point of a bulk supercell of the contact in our DFT code, 4 runs (48 to 72 atoms): 12 to 69 s each on 16 vCPUs (AMD EPYC, Intel Xeon)."]}